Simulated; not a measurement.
{"formula": "TiNi4Au", "space_group": "F-43m", "property": "relaxed structure and formation energy", "method": {"name": "r²SCAN", "program": "our DFT code", "known_error": "On alloys and other crystals with few anions or none in our tests, it missed measured formation enthalpies by 0.05 eV per atom and volumes by 1.5% on average. Its competing phases and elements may have used any of our builds. Put on one zero, their energies agreed within 0.13 meV per atom in nine of ten, but about one magnetic run in fifty ended in another state."}, "notes": ["A learned potential took the relaxation's first steps, and DFT finished it. No distortion of lower symmetry was looked for, except any that an order of spins or orbitals brings, so the crystal may be unstable against one.", "The values with spin–orbit coupling rest on a further run, with no atom moved. All the others leave it out. In our tests on six compounds, our DFT code and VASP differed by 0.01 eV per atom on average in the coupling's effect on the formation energy.", "The hull is built from a list of measured and predicted phases of these elements, in the same method. Most of those were relaxed by a learned potential and then loosely by DFT, which in a few left the potential's cell as it was.", "In our tests the cohesive energies of 22 transition metals missed by 0.4 eV per atom on average, and a compound carries its elements' errors in proportion.", "The states at the Fermi level are averaged over about 0.1 eV.", "The formation energy is relative to ω-Ti (lower in r²SCAN than its usual form), ferromagnetic fcc Ni and fcc Au.", "Our list of phases has no other structure of this formula, so none was compared."], "caution": "Some of these results are doubtful; see the notes after them.", "values": {"formation_energy_eV_per_atom": -0.301, "energy_above_hull_meV_per_atom": 9, "cohesive_energy_eV_per_atom": 4.75, "band_gap_eV": 0.0, "states_at_fermi_level_per_eV_per_atom": 0.61, "unenhanced_sommerfeld_coefficient_mJ_per_K2_per_mol_of_atoms": 1.45, "density_g_per_cm3": 10.84, "volume_Å3_per_atom": 12.24, "magnetic_order": "none", "kind_of_order_is_decided_in_this_method": false, "list_of_orders": [{"order": "parallel spins on Ni with Ti opposed (0.2 μB on Ni)", "energy_meV_per_magnetic_atom": 0}, {"order": "no moments", "energy_meV_per_magnetic_atom": 0.7}], "formation_energy_with_spin_orbit_eV_per_atom": -0.312, "band_gap_with_spin_orbit_eV": 0.0, "states_at_fermi_level_with_spin_orbit_per_eV_per_atom": 0.62, "dimensions_of_bonding": 3, "is_polar": false, "nearest_neighbours_Å": {"Ni–Ni": 2.35, "Ni–Au": 2.76, "Ti–Ni": 2.76}, "neighbours": {"Ti": "12 Ni at 2.76 Å and 4 Au at 2.88 Å", "Ni": "6 Ni at 2.35 Å, 3 Au at 2.76 Å and 3 Ti at 2.76 Å [icosahedron]", "Au": "12 Ni at 2.76 Å and 4 Ti at 2.88 Å"}, "lowest_mixture_of_other_formulas": [{"formula": "TiNi3", "space_group": "P6_3/mmc", "share_of_atoms": 0.667, "formation_energy_eV_per_atom": -0.465, "structure_is_from": "the Materials Project"}, {"formula": "Au", "share_of_atoms": 0.167}, {"formula": "Ni", "share_of_atoms": 0.167}], "energy_above_that_mixture_meV_per_atom": 9}, "structure": {"cell": {"a": 6.647}, "sites": [["Ti", "4a", 0, 0, 0], ["Ni", "16e", 0.6249, 0.6249, 0.6249], ["Au", "4c", 0.25, 0.25, 0.25]], "relaxed_in": "r²SCAN", "before_relaxation": {"source": "a calculated one from the Alexandria database", "space_group": "F-43m", "cell": {"a": 6.722}, "sites": [["Ti", "4a", 0, 0, 0], ["Ni", "16e", 0.625, 0.625, 0.625], ["Au", "4c", 0.25, 0.25, 0.25]]}}, "notes_on_the_results": {"notes": ["The magnetic order is undecided, since the lowest states are too close to rank with confidence. One of them has a net moment of 0.6 μB per formula unit, and the values are for another.", "This is the lowest state found from eight collinear starts. The list's distances and energies, per Ti or Ni atom, are from rougher runs with fewer k-points, on the structure relaxed from parallel spins. With the full k-points, and relaxed only where that promised a gain, this state lies 0.2 meV per Ti or Ni atom below the state whose large Ni spins are parallel. Relaxing this order promised next to no gain, so its structure is the one to which the parallel start relaxed."]}, "run_times": {"relaxation_and_ground_state": ["The learned potential PET-OMat, first guess at the structure, which DFT may not use (6 atoms): 7 s on 4 vCPUs (Intel Xeon).", "Our DFT code, r²SCAN single point, 13 runs: from 4 s (6 atoms, 432 k-points, light settings) to 54 s (12 atoms, 256 k-points, spin-polarised, light settings) on 4 vCPUs (AMD EPYC), summing to 3.9 min.", "Our DFT code, r²SCAN relaxation (6 atoms, 8×8×8 k-mesh, spin-polarised, 5 steps): 19 s on 4 vCPUs (AMD EPYC).", "Our DFT code, r²SCAN single point with band energies (6 atoms, 9×9×9 k-mesh, bands at 108 k-points): 13 s on 4 vCPUs (AMD EPYC).", "Our DFT code, r²SCAN single point with density of states (6 atoms, 6×6×6 k-mesh, 12×12×12 k-mesh for the density of states): 7 s on 4 vCPUs (AMD EPYC).", "Our DFT code, r²SCAN+SOC single point with density of states (6 atoms, 6×6×6 k-mesh, 12×12×12 k-mesh for the density of states): 13 s on 16 vCPUs (AMD EPYC).", "Together these used 22 vCPU-minutes."]}}